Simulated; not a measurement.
{"formula": "CsBr", "space_group": "Pm-3m", "property": "the optical frequencies, with the atoms that move in each", "method": {"name": "lattice dynamics at Γ, starting from the crystal as relaxed in RPBE", "program": "our DFT code", "run_in": "RPBE", "as_run": ["Our DFT code calculated the vibrations at Γ by perturbation theory in RPBE, for the relaxed crystal."], "in_general": "The harmonic frequencies at the zone centre of the primitive cell are calculated in the ground state's own method and magnetic order, for a metal or an insulator. They leave out the longitudinal shift, anharmonicity and the rest of the zone, so they can't show that a crystal is stable. Against 15 or more crystals' measurements, r²SCAN's and HSE06's highest frequency was typically 2 or 3% off, more if soft. Our DFT code gives the force constants, or VASP the forces on displaced atoms, from which our own scripts take them. The scripts impose the crystal's symmetry and the acoustic sum rule, and find the modes."}, "notes": ["Our DFT code calculated the vibrations at Γ by perturbation theory in RPBE, for the relaxed crystal."], "structure": {"cell": {"a": 4.578}, "sites": [["Cs", "1a", 0, 0, 0], ["Br", "1b", 0.5, 0.5, 0.5]], "relaxed_in": "RPBE", "starting_structure": "a measured one from the Crystallography Open Database"}, "values": {"lowest_optical_vibration_at_Γ_in_cm⁻¹": 37, "highest_vibration_at_Γ_without_the_longitudinal_shift_in_cm⁻¹": 37}, "notes_on_the_results": {"notes": ["Optical vibrations at Γ in cm⁻¹: 37 (×3). Its kinetic energy is 62% Br and 38% Cs. In a polar crystal these are the transverse frequencies.", "Each element's frequency in cm⁻¹, if one of its atoms moved in every primitive cell, all in step, with the other atoms held, as a root mean square over sites and directions: Cs 22 and Br 29. The root mean square of all the frequencies at Γ, with the three acoustic ones as zero, is 26 cm⁻¹."]}, "run_times": {"this_calculation": ["Our DFT code, RPBE DFPT Γ-point phonons with their ground state (2 atoms, 5×5×5 k-mesh): 3 s on 4 vCPUs (Intel Xeon)."]}}